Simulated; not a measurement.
{"formula": "Ca2Rh2Bi", "space_group": "C2/c", "property": "optical response and colour of a metal", "method": {"name": "r²SCAN", "program": "dft", "known_error": "In our tests on 21 metals, its reflectance near 633 nm missed the measured one by 4 percentage points in the median, but by 19 to 28 in copper, TiN and AuAl₂, and in an earlier test by 38 in VN."}, "notes": ["The spectrum is that of independent particles, without local fields or spin–orbit coupling. The free electrons' damping isn't calculated, but taken as 0.1 eV. The transitions between bands are smeared by 0.1 eV, and their lifetimes, which would smooth peaks and dips, are left out.", "A reflectance is a flat surface's at normal incidence, and the colour is that of its mirror reflection in daylight. They and ε are means over polarisations. The film is free-standing and has that mean ε, and the sunlight is AM1.5G. The sphere is far smaller than the wavelength, and a value for a range is a mean over photon energy.", "The lowest plasmon is taken as the first energy at which ε₁ rises through zero with an ε₂ under 2, or under 5 if that zero is sharp. The strongest peak of energy loss can lie far higher. Over 8 eV ε₁ often grazes zero, so the plasmon can be many eV wide, and another zero could have counted. Its energy hasn't been tested against measurement."], "values": {"unscreened_plasma_energy_of_free_electrons_eV": 2.43, "least_unscreened_plasma_energy_over_polarisations_eV": 1.77, "polarisation_of_plasmon_and_onset": "in the direction in which the crystal conducts best", "lowest_plasmon_eV": 11.15, "interband_onset_eV": null, "reflectance_percent": {"450 nm": 49, "550 nm": 51, "633 nm": 51, "650 nm": 51}, "permittivity_at_633_nm": {"ε1": 0.72, "ε2": 15}, "interband_ε2": {"0.5 eV": 51, "0.75 eV": 29, "1 eV": 25, "1.25 eV": 24, "1.5 eV": 26, "2 eV": 15, "3 eV": 9.0, "5 eV": 5.9}, "colour_CIELAB": {"L*": 77, "a*": -2, "b*": 2, "C*": 3}, "sunlight_absorbed_by_an_opaque_piece_percent": 47, "daylight_through_a_10_nm_film_percent": 29, "width_of_hyperbolic_range_eV": 0.0, "absorption_of_a_small_sphere_in_water_um2_per_um3": {"400 to 700 nm": 19, "700 to 1350 nm": 5.1}, "mean_interband_ε2_from_800_to_2500_nm": 29}, "structure": {"cell": {"a": 10.096, "b": 5.695, "c": 8.125, "beta": 103.6}, "sites": [["Ca", "8f", 0.148, 0.1505, 0.1483], ["Rh", "8f", 0.1383, 0.3586, 0.4993], ["Bi", "4e", 0, 0.6424, 0.25]], "relaxed_in": "r²SCAN", "starting_structure": "a calculated one from the Alexandria database"}, "ground_state": {"method": "r²SCAN", "program": "dft", "energy_above_hull_meV_per_atom": 65, "magnetic_order": "none"}, "notes_on_the_results": {"notes": ["The free electrons' plasma energy is 2.43 eV (3.2 at 19° from c, 2.1 at 32° from a and 1.8 along b). The plasmon is given for light polarised in the direction in which the crystal conducts best. That polarisation's ε₁ first rises through zero at 3.35 eV, but with an ε₂ of 6.8 that is too damped to count as a plasmon. The lowest zero that is sharp, or has little loss, is the plasmon at 11.15 eV.", "For light polarised in the direction in which the crystal conducts best, the ε₂ of the transitions between bands is already over 1 at 0.3 eV, the lowest energy that is looked at, so no onset is given. A clear window, in which it stays under 1 just above the plasmon, is looked for only where the plasmon lies under 5 eV.", "At 633 nm, by axis, ε is −9.3 + 15i at 3° from c, 3.2 + 16i nearly perpendicular to the bc plane and 8.2 + 14i along b. Depending on the polarisation, the reflectance runs from 42 to 64%, a contrast of 22 points.", "The absorption of a small sphere of it in water has no strong, clear peak between 0.5 and 5 eV, but rises to 70 μm² per μm³ by 5 eV. The sphere's plasmon needs ε₁ near −3.5 and a small ε₂.", "From 0.31 eV to 4.15 eV, ε₁ is negative for one polarisation and positive for another, and that is the widest of several such stretches. But to count as hyperbolic it has to be larger in size than ε₂ in both, and no such range is 0.05 eV wide. Within that stretch it comes nearest at 1.96 eV, where ε is −9.3 + 15i at 3° from c and 8.2 + 14i along b."]}, "run_times": {"this_property": ["r²SCAN single point with independent-particle optics (10 atoms, 300 k-points, 174 bands, k·p interpolation between the k-points): 75 s on 16 vCPUs (AMD EPYC)."]}}